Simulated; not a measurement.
{"formula": "V4MnIr5", "space_group": "P4/mmm", "property": "orbital make-up of the electronic states", "method": {"name": "r²SCAN, with Löwdin's projections of the states", "program": "our DFT code", "known_error": "In our tests on 61 crystals, our DFT code and VASP agreed within 0.05 eV on a centre and 1 point on a share nine times in ten, but another choice of orbitals often changes a share by 10 to 60% of itself, and typically moves a centre by 0.1 eV, or by 0.3 for an early metal's d and 0.7 for a metal's p."}, "notes": ["Our DFT code projects the states on free atoms' orbitals, made orthogonal by Löwdin's method, and our own script averages over energy, so counts and shares are approximate.", "A shell's centre is the mean energy of the middle 80% of its filled states, over all its element's atoms, and its marks are the means around their 10% and 90% points. Its count includes its share of the bonds, so a formally empty shell has one too.", "Energies are from the Fermi level, and states are counted down to −12 eV, or −17 for V 3d. A shell may have gaps between its marks, so its centre is a mean and needn't be a level. Weight in a distant band can pull a mark far out, and the centre too.", "Densities of states are of both spins, and are converged to about 5%, except beside narrow peaks and in dips. Those at the Fermi level are averaged over about 0.1 eV, so beside a steep edge they take in its tail.", "The rest of the states lies in shells that aren't named, such as most elements' outer s, or in no orbital, as between the atoms. Most metals' empty p shells aren't projected on, so their neighbours' counts and shares take in part of that weight.", "These states are calculated without spin–orbit coupling, which would split Ir 5d.", "The remaining notes are on the crystal's structure and ground state.", "r²SCAN can give a metal moments that are too large, or that the real one lacks, and can choose the wrong order."], "structure": {"cell": {"a": 2.775, "c": 17.938}, "sites": [["V", "2g", 0, 0, 0.1989], ["V", "2g", 0, 0, 0.3999], ["Mn", "1a", 0, 0, 0], ["Ir", "1d", 0.5, 0.5, 0.5], ["Ir", "2h", 0.5, 0.5, 0.1044], ["Ir", "2h", 0.5, 0.5, 0.3004]], "relaxed_in": "r²SCAN", "starting_structure": "a calculated one from the Alexandria database"}, "values": {"filled_shells": {"V 3d": {"electrons_per_atom": 3.8, "centre_eV": -2.38, "lower_mark_eV": -5.3, "upper_mark_eV": -0.3}, "Mn 3d": {"electrons_per_atom": 5.5, "centre_eV": -3.02, "lower_mark_eV": -5.1, "upper_mark_eV": -1.0}, "Ir 5d": {"electrons_per_atom": 7.9, "centre_eV": -3.51, "lower_mark_eV": -5.6, "upper_mark_eV": -1.2}}, "states_at_the_fermi_level_per_eV_per_atom": 0.75, "mean_states_per_eV_per_atom_in_ranges_from_the_fermi_level": {"−1.5 to 0 eV": 0.94, "−0.3 to 0 eV": 0.8, "0 to 0.3 eV": 0.72, "0 to 1.5 eV": 0.96}, "shares_at_the_fermi_level_percent": {"V 3d": 59, "Ir 5d": 27, "Mn 3d": 4, "the rest": 10}, "states_at_the_fermi_level_per_eV_per_atom_of_its_element": {"V 3d": 1.1, "Mn 3d": 0.31, "Ir 5d": 0.4}}, "ground_state": {"method": "r²SCAN", "program": "our DFT code", "energy_above_hull_meV_per_atom": 35, "magnetic_order": "ferrimagnetic"}, "notes_on_the_results": {"notes": ["Within 1.5 eV of the Fermi level the density of states, per eV and atom and averaged over about 0.1 eV, is highest (1.39) at the upper end of that range. Within 1.5 eV of the Fermi level it is lowest (0.72) at +0.15 eV."]}, "run_times": {"this_property": ["Our DFT code, r²SCAN single point with density of states (20 atoms, 243 k-points, 1,156-point k-mesh for the density of states, spin-polarised): 8.4 min on 4 vCPUs (Intel Xeon)."]}}